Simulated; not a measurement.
{"material": "amorphous La₀.₇Al₀.₃O₁.₅ on InSb", "family": "amorphous insulators on silicon, germanium and other cubic channels", "design": {"channel": "InSb", "host": "La", "guest": "Al", "share": 0.3, "nitrogen": 0}, "what": "one periodic stack of amorphous La₀.₇Al₀.₃O₁.₅ and InSb(001), with two interfaces", "formula": "Al21In48La49O117Sb40", "method": "A stack is periodic, with two abrupt interfaces on InSb(001), and has no native oxide, interlayer, hydrogen or fixed charge. Both of the channel's faces end in In. The insulator has just enough extra anions to take the electrons of the faces' cut bonds. The insulator was melted and quenched between the faces by the learned potential PET-MAD, with every mass set to 25 u, under restraints that keep the channel whole, its back bonds free of anions, the anions apart and the film unpolarised. Then r²SCAN relaxed it for up to about eight steps at one k-point, with the channel's inner planes held, and lined up the two sides by the potentials at their atoms. The insulator's edges are medians over 6 cells of the glass alone, which PET-MAD quenched and r²SCAN relaxed. They are from PBE0 with 1/ε∞ of exact exchange, in one snapshot of PET-MAD's zero-point and 300 K vibrations. The channel's edges are HSE06's at r²SCAN's lattice, with the valence edge raised as spin–orbit coupling raises r²SCAN's. The code is our DFT code, but for the channel's lattice and spin–orbit shift and the glass's ε∞, which are VASP's.", "check_against_measurements": {"summary": "This method failed its check, against internal photoemission from one group on 12 channels and photoemission from seven groups on silicon. Between channels, a change in the insulator's conduction edge over the channel's valence edge was 0.68 eV off (root mean square), where 0.5 was allowed and predicting no change gives 0.70. A change of insulator was 0.69 eV off for electrons, against 0.64, and 0.87 for holes, against 0.92. Without silica, both were about twice as far off as predicting no change. Against internal photoemission, the conduction edges of insulators other than silica lay 0.5 eV too low on silicon, on average, and 0.5 eV too high on germanium. Barriers for holes were 0.7 eV too high on average, and Al₂O₃'s and HfO₂'s on silicon 0.9 to 2.3 eV too high. Nine of the alloy channels weren't compared, SiGe among them. The channel's gap, which the barrier for electrons subtracts, is unchecked, as are the density, the permittivity and the bonds.", "properties": {}}, "caveats": ["The potential feels no long-range field, and it sets where the ions near the interface end up, and so the interface's dipole. Melting eight pairs again in r²SCAN moved their mean barriers by up to 0.7 eV, and the standard errors leave that out.", "A stack has a gap if r²SCAN gives it over 0.3 eV at its one k-point. The others are averaged in, and the mean is unsound if they are the majority.", "By our own rule, a cell is partly crystallised if its cations' strongest Bragg peak is over half a perfect crystal's. Glassy ones have 0.15 to 0.4 of it, and some lie between.", "The hybrid's gaps of these glasses can miss those of real films by about 2 eV either way. Silica's is 9.9 eV against a measured 8.9 (Afanas'ev and Stesmans, 2000)."], "caution": "Some of these results are doubtful; see the notes after them.", "this_stack": {"electron_barrier_ev": 2.936, "hole_barrier_ev": 2.553, "r2scan_gap_at_one_k_point_ev": 0.971}, "mean_of_all_stacks": {"electron_barrier_ev": 3.241, "hole_barrier_ev": 2.249, "percent_with_a_gap": 100.0}, "partly_crystallised": false, "strongest_bragg_peak_of_the_cations": 0.146, "mean_atom_of_the_channel_faces": {"bonds_to_insulator_anions": 2.375, "bonds_to_insulator_cations": 0.125, "bonds_along_the_face": 0.125, "share_with_under_four_bonds": 0.0}, "largest_force_left_ev_angstrom": 0.099, "quench_ps": 13.8, "structure_from_learned_potential": {"lattice_angstrom": [[13.113, 0.0, 0.0], [0.0, 13.113, 0.0], [0.0, 0.0, 35.263]], "sites_fractional": [["In", 0.0352, 0.0403, 0.4614], ["In", 0.2567, 0.2306, 0.4518], ["In", 0.0782, 0.5361, 0.4691], ["In", 0.2354, 0.7681, 0.4761], ["In", 0.5505, 0.0356, 0.4693], ["In", 0.7675, 0.2532, 0.4746], ["In", 0.533, 0.539, 0.4694], ["In", 0.7604, 0.706, 0.4555], ["Sb", 0.135, 0.3788, 0.4156], ["Sb", 0.4005, 0.1117, 0.4152], ["Sb", 0.131, 0.8825, 0.4184], ["Sb", 0.3736, 0.642, 0.4278], ["Sb", 0.6352, 0.3825, 0.424], ["Sb", 0.8782, 0.1355, 0.4195], ["Sb", 0.6383, 0.8719, 0.4257], ["Sb", 0.908, 0.6048, 0.415], ["In", 0.0023, 0.2547, 0.3709], ["In", 0.2562, 0.0015, 0.3706], ["In", 0.0038, 0.755, 0.3712], ["In", 0.262, 0.511, 0.3727], ["In", 0.5105, 0.2607, 0.3727], ["In", 0.7531, 0.0008, 0.3736], ["In", 0.5005, 0.7558, 0.3752], ["In", 0.7544, 0.5009, 0.3721], ["Sb", 0.125, 0.125, 0.3254], ["Sb", 0.375, 0.375, 0.3254], ["Sb", 0.125, 0.625, 0.3254], ["Sb", 0.375, 0.875, 0.3254], ["Sb", 0.625, 0.125, 0.3254], ["Sb", 0.875, 0.375, 0.3254], ["Sb", 0.625, 0.625, 0.3254], ["Sb", 0.875, 0.875, 0.3254], ["In", 0.0, 0.0, 0.2789], ["In", 0.25, 0.25, 0.2789], ["In", 0.0, 0.5, 0.2789], ["In", 0.25, 0.75, 0.2789], ["In", 0.5, 0.0, 0.2789], ["In", 0.75, 0.25, 0.2789], ["In", 0.5, 0.5, 0.2789], ["In", 0.75, 0.75, 0.2789], ["Sb", 0.125, 0.375, 0.2324], ["Sb", 0.375, 0.125, 0.2324], ["Sb", 0.125, 0.875, 0.2324], ["Sb", 0.375, 0.625, 0.2324], ["Sb", 0.625, 0.375, 0.2324], ["Sb", 0.875, 0.125, 0.2324], ["Sb", 0.625, 0.875, 0.2324], ["Sb", 0.875, 0.625, 0.2324], ["In", 0.0, 0.25, 0.1859], ["In", 0.25, 0.0, 0.1859], ["In", 0.0, 0.75, 0.1859], ["In", 0.25, 0.5, 0.1859], ["In", 0.5, 0.25, 0.1859], ["In", 0.75, 0.0, 0.1859], ["In", 0.5, 0.75, 0.1859], ["In", 0.75, 0.5, 0.1859], ["Sb", 0.125, 0.125, 0.1394], ["Sb", 0.375, 0.375, 0.1394], ["Sb", 0.125, 0.625, 0.1394], ["Sb", 0.375, 0.875, 0.1394], ["Sb", 0.625, 0.125, 0.1394], ["Sb", 0.875, 0.375, 0.1394], ["Sb", 0.625, 0.625, 0.1394], ["Sb", 0.875, 0.875, 0.1394], ["In", 0.9962, 0.0022, 0.0904], ["In", 0.2578, 0.2421, 0.0936], ["In", 0.9918, 0.5027, 0.0907], ["In", 0.2541, 0.7502, 0.091], ["In", 0.4986, 0.9966, 0.0928], ["In", 0.7576, 0.2471, 0.0912], ["In", 0.5021, 0.4983, 0.092], ["In", 0.7441, 0.7539, 0.0898], ["Sb", 0.1179, 0.3612, 0.0497], ["Sb", 0.348, 0.0914, 0.0477], ["Sb", 0.1222, 0.8742, 0.0412], ["Sb", 0.3715, 0.6185, 0.0423], ["Sb", 0.6347, 0.3798, 0.044], ["Sb", 0.8693, 0.1186, 0.0392], ["Sb", 0.6034, 0.8644, 0.0412], ["Sb", 0.8563, 0.619, 0.0407], ["In", 0.022, 0.2274, 0.9964], ["In", 0.1732, 0.9858, 0.9756], ["In", 0.9899, 0.7481, 0.9981], ["In", 0.208, 0.5114, 0.0053], ["In", 0.508, 0.2134, 0.0277], ["In", 0.714, 0.0072, 0.9965], ["In", 0.5115, 0.6991, 0.9879], ["In", 0.7006, 0.5365, 0.9873], ["O", 0.6966, 0.7092, 0.8002], ["La", 0.4406, 0.4095, 0.9457], ["La", 0.7524, 0.0481, 0.8863], ["O", 0.7222, 0.348, 0.5233], ["O", 0.8003, 0.3736, 0.6899], ["O", 0.7436, 0.1572, 0.6875], ["O", 0.594, 0.3827, 0.6916], ["La", 0.8274, 0.4975, 0.5312], ["O", 0.4566, 0.6502, 0.681], ["Al", 0.2169, 0.3276, 0.5895], ["La", 0.5207, 0.263, 0.5168], ["O", 0.0854, 0.291, 0.8912], ["O", 0.8628, 0.2338, 0.7658], ["O", 0.9521, 0.3187, 0.9561], ["O", 0.5548, 0.4422, 0.8618], ["Al", 0.255, 0.5221, 0.9096], ["La", 0.4765, 0.8205, 0.7046], ["La", 0.9269, 0.8539, 0.7151], ["O", 0.1998, 0.4771, 0.5056], ["O", 0.3354, 0.8951, 0.7841], ["O", 0.5455, 0.1328, 0.6499], ["O", 0.8595, 0.6993, 0.6824], ["O", 0.1404, 0.044, 0.5875], ["O", 0.1849, 0.4976, 0.7098], ["O", 0.3905, 0.3167, 0.814], ["O", 0.1775, 0.4277, 0.7931], ["O", 0.5647, 0.6545, 0.5786], ["O", 0.9526, 0.4894, 0.6455], ["La", 0.0492, 0.8253, 0.8805], ["O", 0.9224, 0.366, 0.5733], ["O", 0.2134, 0.8306, 0.8598], ["O", 0.3547, 0.0056, 0.586], ["La", 0.8091, 0.5812, 0.7695], ["La", 0.919, 0.6757, 0.6198], ["O", 0.8407, 0.9415, 0.7675], ["La", 0.8384, 0.9587, 0.6216], ["O", 0.111, 0.1676, 0.6498], ["La", 0.0358, 0.2954, 0.5142], ["Al", 0.109, 0.8029, 0.6323], ["O", 0.3065, 0.7777, 0.714], ["O", 0.0641, 0.9854, 0.84], ["O", 0.7125, 0.2245, 0.877], ["O", 0.4811, 0.7567, 0.9328], ["O", 0.3846, 0.0125, 0.6928], ["La", 0.2192, 0.2942, 0.8457], ["O", 0.4335, 0.2388, 0.9724], ["O", 0.8896, 0.1294, 0.8475], ["La", 0.2639, 0.9871, 0.8389], ["O", 0.9767, 0.7124, 0.9365], ["La", 0.4683, 0.3159, 0.6383], ["O", 0.8901, 0.8867, 0.9781], ["O", 0.963, 0.4655, 0.8136], ["La", 0.3503, 0.8236, 0.5927], ["O", 0.1312, 0.4238, 0.6064], ["La", 0.2648, 0.0645, 0.6372], ["Al", 0.5706, 0.6656, 0.7999], ["O", 0.4807, 0.0717, 0.5202], ["O", 0.0217, 0.5051, 0.9125], ["La", 0.1078, 0.569, 0.8342], ["Al", 0.0687, 0.6126, 0.9371], ["Al", 0.1554, 0.1635, 0.762], ["La", 0.2322, 0.9361, 0.7307], ["O", 0.8874, 0.0883, 0.932], ["O", 0.4935, 0.7085, 0.7622], ["O", 0.6864, 0.9084, 0.6656], ["O", 0.8771, 0.002, 0.6849], ["O", 0.6675, 0.7111, 0.6413], ["O", 0.2848, 0.6336, 0.8342], ["La", 0.2892, 0.6151, 0.6684], ["O", 0.1128, 0.6749, 0.4998], ["O", 0.0632, 0.9554, 0.9313], ["La", 0.0368, 0.1187, 0.89], ["O", 0.1143, 0.6835, 0.6575], ["O", 0.2219, 0.4577, 0.8682], ["O", 0.7565, 0.4854, 0.8303], ["O", 0.5201, 0.2289, 0.5767], ["O", 0.7408, 0.6918, 0.8851], ["O", 0.0698, 0.0881, 0.7352], ["La", 0.2089, 0.3304, 0.6793], ["Al", 0.9999, 0.3717, 0.9139], ["O", 0.7464, 0.4922, 0.932], ["La", 0.8603, 0.5561, 0.8785], ["La", 0.5347, 0.0482, 0.5832], ["O", 0.4228, 0.9075, 0.8697], ["La", 0.4421, 0.5321, 0.5838], ["O", 0.3557, 0.4522, 0.6518], ["O", 0.3865, 0.5518, 0.9013], ["O", 0.4746, 0.107, 0.8163], ["O", 0.2114, 0.2667, 0.7391], ["O", 0.5571, 0.1409, 0.7307], ["La", 0.2222, 0.0204, 0.5326], ["La", 0.0509, 0.6463, 0.7202], ["O", 0.1448, 0.1487, 0.4844], ["La", 0.957, 0.0638, 0.7934], ["O", 0.2218, 0.1291, 0.8764], ["O", 0.3574, 0.5302, 0.7599], ["O", 0.614, 0.1356, 0.9856], ["O", 0.1225, 0.2429, 0.5697], ["O", 0.9624, 0.6926, 0.8493], ["La", 0.3946, 0.4936, 0.833], ["Al", 0.6331, 0.4437, 0.8213], ["O", 0.6684, 0.6894, 0.971], ["O", 0.5746, 0.9166, 0.7481], ["O", 0.6825, 0.6119, 0.7217], ["O", 0.6485, 0.8889, 0.5863], ["O", 0.8799, 0.9038, 0.8968], ["La", 0.4816, 0.9419, 0.9302], ["O", 0.9348, 0.1327, 0.6085], ["O", 0.9397, 0.5038, 0.7287], ["O", 0.6437, 0.1581, 0.4861], ["La", 0.5164, 0.536, 0.7225], ["O", 0.8597, 0.8151, 0.5788], ["O", 0.0581, 0.9574, 0.5111], ["O", 0.502, 0.6732, 0.8433], ["Al", 0.6561, 0.5905, 0.6113], ["O", 0.3729, 0.2981, 0.8951], ["O", 0.7155, 0.0974, 0.6052], ["La", 0.954, 0.1606, 0.6859], ["O", 0.987, 0.8507, 0.6442], ["O", 0.6893, 0.9393, 0.8391], ["La", 0.8226, 0.2949, 0.8319], ["O", 0.8428, 0.7322, 0.5055], ["O", 0.8815, 0.3681, 0.888], ["La", 0.8117, 0.8157, 0.8219], ["O", 0.0841, 0.2107, 0.8011], ["O", 0.2575, 0.0884, 0.7771], ["La", 0.0221, 0.3619, 0.7667], ["Al", 0.7368, 0.6476, 0.6794], ["Al", 0.9304, 0.9637, 0.9407], ["O", 0.3043, 0.4048, 0.5645], ["O", 0.5421, 0.5419, 0.965], ["O", 0.9664, 0.451, 0.497], ["Al", 0.695, 0.4085, 0.6579], ["La", 0.6967, 0.2763, 0.7346], ["O", 0.5897, 0.3065, 0.9313], ["O", 0.6491, 0.3215, 0.8006], ["O", 0.0915, 0.8348, 0.7304], ["La", 0.8008, 0.2361, 0.5728], ["O", 0.5748, 0.5299, 0.7899], ["Al", 0.9978, 0.4457, 0.6022], ["O", 0.7357, 0.5367, 0.6501], ["O", 0.99, 0.5591, 0.5733], ["O", 0.1807, 0.6374, 0.9095], ["La", 0.3474, 0.7371, 0.8836], ["Al", 0.067, 0.1492, 0.6021], ["O", 0.2741, 0.8466, 0.5259], ["La", 0.1621, 0.5897, 0.5633], ["Al", 0.923, 0.4271, 0.6877], ["Al", 0.6186, 0.8365, 0.6313], ["O", 0.679, 0.9484, 0.9401], ["O", 0.392, 0.2268, 0.6917], ["O", 0.0975, 0.6115, 0.9853], ["La", 0.7688, 0.3136, 0.9351], ["O", 0.224, 0.8739, 0.6353], ["O", 0.5107, 0.112, 0.9111], ["La", 0.3186, 0.7196, 0.779], ["O", 0.8898, 0.2116, 0.5132], ["O", 0.2894, 0.2538, 0.6211], ["O", 0.4413, 0.4766, 0.5147], ["La", 0.5229, 0.2455, 0.8606], ["O", 0.9071, 0.7164, 0.7641], ["O", 0.5816, 0.4721, 0.6162], ["La", 0.7014, 0.7515, 0.5476], ["O", 0.3412, 0.2951, 0.496], ["O", 0.2584, 0.454, 0.9525], ["O", 0.6952, 0.2962, 0.6286], ["O", 0.486, 0.8517, 0.6347], ["Al", 0.5443, 0.1911, 0.9488], ["O", 0.3128, 0.9958, 0.9461], ["O", 0.1612, 0.6209, 0.7699], ["Al", 0.2278, 0.5045, 0.7572], ["La", 0.7791, 0.7896, 0.9391], ["Al", 0.6769, 0.1697, 0.6451], ["La", 0.7051, 0.9999, 0.7219], ["La", 0.5895, 0.6086, 0.9016], ["La", 0.525, 0.9408, 0.8112], ["La", 0.3987, 0.2024, 0.7663], ["Al", 0.3172, 0.4163, 0.5147], ["O", 0.131, 0.1428, 0.9644], ["La", 0.2944, 0.1746, 0.9351], ["O", 0.3081, 0.6465, 0.5983], ["O", 0.6598, 0.6191, 0.491], ["O", 0.7645, 0.6051, 0.5791], ["O", 0.0144, 0.3289, 0.6965], ["Al", 0.4721, 0.1168, 0.6922], ["O", 0.0896, 0.7525, 0.5845], ["La", 0.9908, 0.8057, 0.5314]]}, "structure_after_r2scan": {"lattice_angstrom": [[13.113, 0.0, 0.0], [0.0, 13.113, 0.0], [0.0, 0.0, 35.263]], "sites_fractional": [["In", 0.0343, 0.036, 0.4612], ["In", 0.2536, 0.2305, 0.4527], ["In", 0.0768, 0.5335, 0.4702], ["In", 0.2337, 0.7651, 0.4772], ["In", 0.5439, 0.0313, 0.4704], ["In", 0.7581, 0.2485, 0.4752], ["In", 0.5345, 0.5334, 0.4717], ["In", 0.7587, 0.7046, 0.456], ["Sb", 0.1356, 0.3793, 0.4158], ["Sb", 0.3973, 0.1115, 0.4157], ["Sb", 0.1322, 0.8797, 0.4185], ["Sb", 0.3766, 0.6402, 0.4293], ["Sb", 0.6339, 0.3815, 0.424], ["Sb", 0.8773, 0.1344, 0.4201], ["Sb", 0.6373, 0.8716, 0.4254], ["Sb", 0.9066, 0.6042, 0.415], ["In", 0.0017, 0.2544, 0.3715], ["In", 0.2553, 0.0006, 0.3707], ["In", 0.003, 0.7547, 0.3715], ["In", 0.2631, 0.5112, 0.3733], ["In", 0.5089, 0.2598, 0.3731], ["In", 0.7538, 0.0011, 0.3737], ["In", 0.5, 0.7556, 0.3757], ["In", 0.7531, 0.4997, 0.3722], ["Sb", 0.125, 0.125, 0.3254], ["Sb", 0.375, 0.375, 0.3254], ["Sb", 0.125, 0.625, 0.3254], ["Sb", 0.375, 0.875, 0.3254], ["Sb", 0.625, 0.125, 0.3254], ["Sb", 0.875, 0.375, 0.3254], ["Sb", 0.625, 0.625, 0.3254], ["Sb", 0.875, 0.875, 0.3254], ["In", 0.0, 0.0, 0.2789], ["In", 0.25, 0.25, 0.2789], ["In", 0.0, 0.5, 0.2789], ["In", 0.25, 0.75, 0.2789], ["In", 0.5, 0.0, 0.2789], ["In", 0.75, 0.25, 0.2789], ["In", 0.5, 0.5, 0.2789], ["In", 0.75, 0.75, 0.2789], ["Sb", 0.125, 0.375, 0.2324], ["Sb", 0.375, 0.125, 0.2324], ["Sb", 0.125, 0.875, 0.2324], ["Sb", 0.375, 0.625, 0.2324], ["Sb", 0.625, 0.375, 0.2324], ["Sb", 0.875, 0.125, 0.2324], ["Sb", 0.625, 0.875, 0.2324], ["Sb", 0.875, 0.625, 0.2324], ["In", 0.0, 0.25, 0.1859], ["In", 0.25, 0.0, 0.1859], ["In", 0.0, 0.75, 0.1859], ["In", 0.25, 0.5, 0.1859], ["In", 0.5, 0.25, 0.1859], ["In", 0.75, 0.0, 0.1859], ["In", 0.5, 0.75, 0.1859], ["In", 0.75, 0.5, 0.1859], ["Sb", 0.125, 0.125, 0.1394], ["Sb", 0.375, 0.375, 0.1394], ["Sb", 0.125, 0.625, 0.1394], ["Sb", 0.375, 0.875, 0.1394], ["Sb", 0.625, 0.125, 0.1394], ["Sb", 0.875, 0.375, 0.1394], ["Sb", 0.625, 0.625, 0.1394], ["Sb", 0.875, 0.875, 0.1394], ["In", 0.9932, 0.003, 0.0907], ["In", 0.2543, 0.2451, 0.0936], ["In", 0.9912, 0.5033, 0.0907], ["In", 0.2505, 0.7535, 0.0908], ["In", 0.4981, 0.9975, 0.0935], ["In", 0.755, 0.2496, 0.0914], ["In", 0.497, 0.5027, 0.0923], ["In", 0.7441, 0.7537, 0.0895], ["Sb", 0.1133, 0.3597, 0.0491], ["Sb", 0.3409, 0.0877, 0.0501], ["Sb", 0.1127, 0.8709, 0.0426], ["Sb", 0.3657, 0.6208, 0.0427], ["Sb", 0.6269, 0.3803, 0.0457], ["Sb", 0.862, 0.1165, 0.0405], ["Sb", 0.5994, 0.8635, 0.0432], ["Sb", 0.8512, 0.6125, 0.0423], ["In", 0.0117, 0.2244, 0.9969], ["In", 0.1644, 0.984, 0.9777], ["In", 0.9759, 0.7463, 0.9996], ["In", 0.2013, 0.5137, 0.006], ["In", 0.4967, 0.2157, 0.0294], ["In", 0.7021, 0.0095, 0.9974], ["In", 0.5068, 0.6973, 0.9879], ["In", 0.6896, 0.5324, 0.9882], ["O", 0.6844, 0.7032, 0.8019], ["La", 0.4282, 0.4098, 0.9444], ["La", 0.7442, 0.0457, 0.8873], ["O", 0.7126, 0.3435, 0.5243], ["O", 0.7847, 0.3712, 0.691], ["O", 0.7339, 0.1546, 0.689], ["O", 0.5803, 0.3774, 0.6919], ["La", 0.8194, 0.4905, 0.5305], ["O", 0.4515, 0.647, 0.6794], ["Al", 0.2095, 0.3248, 0.5887], ["La", 0.5139, 0.2577, 0.5193], ["O", 0.0735, 0.2852, 0.8935], ["O", 0.8519, 0.2331, 0.7688], ["O", 0.9401, 0.3161, 0.958], ["O", 0.5389, 0.4374, 0.8618], ["Al", 0.2407, 0.5202, 0.9097], ["La", 0.4741, 0.8188, 0.7041], ["La", 0.9161, 0.8502, 0.7157], ["O", 0.2027, 0.4832, 0.5058], ["O", 0.3227, 0.8878, 0.7841], ["O", 0.5385, 0.1262, 0.6511], ["O", 0.8533, 0.6939, 0.6839], ["O", 0.1356, 0.0405, 0.5884], ["O", 0.1703, 0.4924, 0.7099], ["O", 0.3762, 0.3089, 0.8141], ["O", 0.1671, 0.4233, 0.7934], ["O", 0.5665, 0.646, 0.5781], ["O", 0.9447, 0.4843, 0.6461], ["La", 0.0367, 0.8209, 0.8825], ["O", 0.9142, 0.3619, 0.5741], ["O", 0.1997, 0.8275, 0.8619], ["O", 0.3463, 0.0055, 0.5881], ["La", 0.7989, 0.575, 0.7707], ["La", 0.9129, 0.6703, 0.6208], ["O", 0.8298, 0.9402, 0.7683], ["La", 0.8337, 0.9541, 0.619], ["O", 0.1002, 0.1658, 0.6497], ["La", 0.0258, 0.2873, 0.5141], ["Al", 0.1002, 0.802, 0.6342], ["O", 0.2988, 0.7671, 0.7137], ["O", 0.0487, 0.9816, 0.8419], ["O", 0.6977, 0.2195, 0.8788], ["O", 0.4787, 0.7535, 0.9328], ["O", 0.3812, 0.9997, 0.6931], ["La", 0.2041, 0.2898, 0.8459], ["O", 0.4205, 0.2417, 0.9753], ["O", 0.8791, 0.129, 0.8502], ["La", 0.2465, 0.9814, 0.837], ["O", 0.9636, 0.7083, 0.9387], ["La", 0.4551, 0.308, 0.6395], ["O", 0.8784, 0.8818, 0.9808], ["O", 0.9485, 0.4608, 0.813], ["La", 0.3263, 0.8238, 0.5946], ["O", 0.1233, 0.4172, 0.6073], ["La", 0.2601, 0.069, 0.6394], ["Al", 0.5591, 0.6597, 0.7991], ["O", 0.4755, 0.0611, 0.5218], ["O", 0.0102, 0.5009, 0.9155], ["La", 0.0939, 0.5656, 0.8331], ["Al", 0.0571, 0.6098, 0.9391], ["Al", 0.1409, 0.1568, 0.7602], ["La", 0.2234, 0.9236, 0.7271], ["O", 0.8769, 0.0843, 0.9361], ["O", 0.4851, 0.7046, 0.7613], ["O", 0.649, 0.894, 0.6723], ["O", 0.8588, 0.9934, 0.6828], ["O", 0.6665, 0.7059, 0.6405], ["O", 0.2704, 0.6292, 0.8342], ["La", 0.2819, 0.6112, 0.6694], ["O", 0.1096, 0.6746, 0.5002], ["O", 0.0531, 0.9505, 0.935], ["La", 0.0259, 0.1128, 0.8916], ["O", 0.1046, 0.6792, 0.6572], ["O", 0.2067, 0.454, 0.8689], ["O", 0.7405, 0.4838, 0.8333], ["O", 0.51, 0.2204, 0.5784], ["O", 0.7265, 0.6873, 0.8885], ["O", 0.0484, 0.0856, 0.735], ["La", 0.1918, 0.3281, 0.6784], ["Al", 0.9885, 0.3679, 0.9155], ["O", 0.7356, 0.4889, 0.9337], ["La", 0.8493, 0.5542, 0.8805], ["La", 0.5276, 0.0374, 0.5851], ["O", 0.4093, 0.9022, 0.8699], ["La", 0.44, 0.5315, 0.586], ["O", 0.3491, 0.447, 0.6543], ["O", 0.3723, 0.5498, 0.9012], ["O", 0.4577, 0.1009, 0.8177], ["O", 0.1939, 0.262, 0.7379], ["O", 0.5435, 0.139, 0.7316], ["La", 0.219, 0.0231, 0.5338], ["La", 0.0397, 0.6396, 0.7189], ["O", 0.1411, 0.1472, 0.484], ["La", 0.9436, 0.0647, 0.7944], ["O", 0.2108, 0.1232, 0.8767], ["O", 0.3453, 0.525, 0.7591], ["O", 0.6029, 0.1386, 0.9877], ["O", 0.116, 0.2382, 0.5692], ["O", 0.951, 0.688, 0.8512], ["La", 0.3789, 0.4877, 0.8317], ["Al", 0.6197, 0.4395, 0.8217], ["O", 0.667, 0.6895, 0.9803], ["O", 0.5629, 0.9138, 0.7504], ["O", 0.6739, 0.6063, 0.7218], ["O", 0.654, 0.8853, 0.5894], ["O", 0.8696, 0.9019, 0.8999], ["La", 0.4686, 0.9385, 0.9291], ["O", 0.9276, 0.1254, 0.6072], ["O", 0.9265, 0.4989, 0.7289], ["O", 0.6364, 0.1531, 0.4875], ["La", 0.5066, 0.5323, 0.7213], ["O", 0.8592, 0.8086, 0.5784], ["O", 0.0515, 0.9595, 0.5122], ["O", 0.4875, 0.669, 0.8419], ["Al", 0.6558, 0.585, 0.6113], ["O", 0.3593, 0.2969, 0.8959], ["O", 0.7086, 0.0926, 0.6068], ["La", 0.9402, 0.1541, 0.685], ["O", 0.9763, 0.8451, 0.6447], ["O", 0.678, 0.9369, 0.8411], ["La", 0.8095, 0.2939, 0.8329], ["O", 0.8399, 0.74, 0.5047], ["O", 0.8712, 0.3657, 0.8894], ["La", 0.8011, 0.8124, 0.8202], ["O", 0.0752, 0.2043, 0.8009], ["O", 0.2417, 0.0791, 0.7743], ["La", 0.0104, 0.3558, 0.766], ["Al", 0.7307, 0.6421, 0.6799], ["Al", 0.9199, 0.9594, 0.9437], ["O", 0.2985, 0.4041, 0.5653], ["O", 0.5332, 0.543, 0.9649], ["O", 0.9651, 0.4481, 0.4981], ["Al", 0.6807, 0.4062, 0.6574], ["La", 0.6841, 0.274, 0.7352], ["O", 0.5766, 0.3062, 0.9332], ["O", 0.638, 0.3175, 0.8018], ["O", 0.0805, 0.8272, 0.7301], ["La", 0.7922, 0.2318, 0.574], ["O", 0.5624, 0.5243, 0.7898], ["Al", 0.9907, 0.442, 0.6026], ["O", 0.7333, 0.5321, 0.6506], ["O", 0.9877, 0.5562, 0.5746], ["O", 0.1674, 0.6356, 0.9108], ["La", 0.3344, 0.7327, 0.8829], ["Al", 0.0602, 0.1445, 0.6019], ["O", 0.2685, 0.8473, 0.5263], ["La", 0.1581, 0.5867, 0.5641], ["Al", 0.9077, 0.4228, 0.6877], ["Al", 0.6078, 0.8275, 0.6314], ["O", 0.6652, 0.9497, 0.9422], ["O", 0.3737, 0.2092, 0.6893], ["O", 0.0891, 0.6123, 0.9872], ["La", 0.7561, 0.3109, 0.9353], ["O", 0.2106, 0.8776, 0.6421], ["O", 0.4879, 0.1134, 0.9144], ["La", 0.3101, 0.7138, 0.7783], ["O", 0.8794, 0.2068, 0.5138], ["O", 0.2797, 0.2514, 0.6206], ["O", 0.4425, 0.4714, 0.5166], ["La", 0.508, 0.2396, 0.8608], ["O", 0.8909, 0.7147, 0.7662], ["O", 0.5794, 0.4676, 0.619], ["La", 0.7032, 0.7484, 0.549], ["O", 0.3364, 0.2945, 0.4971], ["O", 0.2473, 0.4555, 0.9534], ["O", 0.6869, 0.2913, 0.6292], ["O", 0.4751, 0.8435, 0.629], ["Al", 0.5298, 0.192, 0.951], ["O", 0.3035, 0.9905, 0.9492], ["O", 0.1487, 0.6158, 0.7696], ["Al", 0.2151, 0.4999, 0.7569], ["La", 0.7615, 0.7896, 0.9402], ["Al", 0.6685, 0.1657, 0.646], ["La", 0.6924, 0.9955, 0.7226], ["La", 0.5762, 0.6022, 0.8989], ["La", 0.5131, 0.9339, 0.8122], ["La", 0.3848, 0.1915, 0.7667], ["Al", 0.3157, 0.4166, 0.5157], ["O", 0.1232, 0.1398, 0.9672], ["La", 0.2854, 0.1694, 0.9346], ["O", 0.3029, 0.6417, 0.5995], ["O", 0.665, 0.6104, 0.492], ["O", 0.7644, 0.5986, 0.5792], ["O", 0.9974, 0.323, 0.6965], ["Al", 0.4633, 0.1077, 0.6925], ["O", 0.0953, 0.756, 0.5853], ["La", 0.9918, 0.804, 0.5315]]}, "definitions": "The barrier for holes is the channel's valence edge less the insulator's, and that for electrons is the insulator's conduction edge less the channel's. By our own rule, the glass's valence edge passes over one filled level for every 20 anions, which in oxides usually puts it 0.2 to 0.7 eV under the highest, and with nitrogen can put it further. Its conduction edge passes over up to as many empty levels that are spread over fewer than ten atoms.", "notes_on_the_results": {"caveats": ["The channel has next to no gap in this calculation, and any that the real one has would lower the barrier for electrons."]}, "run_times": ["r²SCAN and HSE06 on the channel's crystal in our DFT code (8 atoms): 59 s on 16 vCPUs (AMD EPYC).", "melt, quench and vibrations of the glass with PET-MAD, 6 runs (100 atoms): 1,392 to 1,941 s each on 4 vCPUs (AMD EPYC).", "r²SCAN relaxation of the glass in our DFT code, 6 runs (100 atoms): 110 to 1,092 s each on 16 vCPUs (AMD EPYC, Intel Xeon).", "levels of the glass in our DFT code, once with HSE06 and twice with dielectric-dependent PBE0, 6 runs (100 atoms): 223 to 820 s each on 16 vCPUs (AMD EPYC, Intel Xeon).", "melt and quench of the insulator on the channel with PET-MAD, 10 runs (275 atoms): 590 to 1,672 s each on 16 vCPUs (AMD EPYC, Intel Xeon).", "r²SCAN relaxation of the stack in our DFT code, 10 runs (275 atoms): 426 to 1,100 s each on 16 vCPUs (AMD EPYC)."]}